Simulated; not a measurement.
{"formula": "BaFeNiP2", "space_group": "I-4m2", "property": "relaxed structure and formation energy", "method": {"name": "r²SCAN", "program": "dft", "known_error": "On magnetic metals in our tests, it missed measured formation enthalpies by 0.08 eV per atom and volumes by 2% on average. Its competing phases and elements may have used any of our builds. Put on one zero, their energies agreed within 0.13 meV per atom in nine of ten, but about one magnetic run in fifty ended in another state."}, "notes": ["A learned potential took the relaxation's first steps, and DFT finished it. No distortion of lower symmetry was looked for, except any that an order of spins or orbitals brings, so the crystal may be unstable against one.", "The hull is built from a list of measured and predicted phases of these elements, in the same method. Most of those were relaxed by a learned potential and then loosely by DFT, which in a few left the potential's cell as it was.", "In our tests the cohesive energies of 22 transition metals missed by 0.4 eV per atom on average, and a compound carries its elements' errors in proportion.", "The states at the Fermi level are averaged over about 0.1 eV.", "Our list of phases has no other structure of this formula, so none was compared.", "r²SCAN puts the magnetic metals Cr, Fe and Co too low in energy beside many of their compounds, so one that has been made can seem unstable, most of all where that element is among its competing phases. In our tests, the formation energies of CoSb, Co₂P, Zr₂Co, HfCo₂, FeGe, FeSi and Cr₃Si lay about 0.1 to 0.2 eV per atom above measured ones, but those of Pt's alloys with Cr or Fe (CrPt₃, FePt, FePt₃ and Fe₃Pt) lay about as far below.", "r²SCAN can give a metal moments that are too large, or that the real one lacks, and can choose the wrong order."], "structure": {"cell": {"a": 3.889, "c": 12.329}, "sites": [["Ba", "2a", 0, 0, 0], ["Fe", "2c", 0, 0.5, 0.25], ["Ni", "2d", 0, 0.5, 0.75], ["P", "4e", 0, 0, 0.342]], "relaxed_in": "r²SCAN", "before_relaxation": {"source": "a calculated one from the Open Quantum Materials Database", "space_group": "I-4m2", "cell": {"a": 3.843, "c": 12.383}, "sites": [["Ba", "2a", 0, 0, 0], ["Fe", "2c", 0, 0.5, 0.25], ["Ni", "2d", 0, 0.5, 0.75], ["P", "4e", 0, 0, 0.3422]]}}, "values": {"formation_energy_eV_per_atom": -0.873, "energy_above_hull_meV_per_atom": 0, "cohesive_energy_eV_per_atom": 4.5, "band_gap_eV": 0.0, "states_at_fermi_level_per_eV_per_atom": 0.49, "unenhanced_sommerfeld_coefficient_mJ_per_K2_per_mol_of_atoms": 1.16, "density_g_per_cm3": 5.59, "volume_Å3_per_atom": 18.65, "magnetic_order": "antiferromagnetic", "kind_of_order_is_decided_in_this_method": true, "net_moment_μB_per_formula_unit": 0.0, "dimensions_of_bonding": 3, "is_polar": false, "nearest_neighbours_Å": {"Fe–P": 2.25, "Ni–P": 2.25, "Ba–P": 3.37}, "neighbours": {"Ba": "8 P at 3.37 Å [BaP₈ cube]", "Fe": "4 P at 2.25 Å and 4 Ni at 2.75 Å [FeP₄ tetrahedron, angles 105 to 119°]", "Ni": "4 P at 2.25 Å and 4 Fe at 2.75 Å [NiP₄ tetrahedron, angles 105 to 119°]", "P": "2 Fe at 2.25 Å, 2 Ni at 2.25 Å and 4 Ba at 3.37 Å"}, "shortest_distances_of_other_pairs_Å": {"Ba–Fe": 3.64, "Ba–Ni": 3.64, "Ba–Ba": 3.89, "Fe–Fe": 3.89, "Ni–Ni": 3.89}, "lowest_mixture_of_other_formulas": [{"formula": "BaFe2P2", "space_group": "I4/mmm", "share_of_atoms": 0.5, "formation_energy_eV_per_atom": -0.812, "structure_is_from": "the Materials Project"}, {"formula": "BaNi2P2", "space_group": "I4/mmm", "share_of_atoms": 0.5, "formation_energy_eV_per_atom": -0.885, "structure_is_from": "the Materials Project"}], "energy_above_that_mixture_meV_per_atom": -24}, "notes_on_the_results": {"notes": ["Through its 8 P, Ba shares faces with 4 Ba, edges with 4 Ba, 4 Fe and 4 Ni, and corners with 8 Fe and 8 Ni. Through its 4 P, Fe shares edges with 4 Ba and 4 Ni, and corners with 8 Ba and 4 Fe (Fe–P–Fe 119°). Through its 4 P, Ni shares edges with 4 Ba and 4 Fe, and corners with 8 Ba and 4 Ni (Ni–P–Ni 119°).", "The formation energy is relative to bcc Ba, ferromagnetic bcc Fe, ferromagnetic fcc Ni and black P (measured enthalpies usually start from red P or else from white P, which lies higher)."]}, "run_times": {"relaxation_and_ground_state": ["The learned potential PET-OMat, first guess at the structure, which DFT may not use (5 atoms): 14 s on 4 vCPUs (AMD EPYC).", "r²SCAN single point, 14 runs: from 8 s (5 atoms, 100 k-points, spin-polarised) to 35 s (5 atoms, 972 k-points, spin-polarised) on 4 vCPUs, summing to 5.0 min.", "r²SCAN single point, 3 runs (10 atoms, spin-polarised): from 12 s (144 k-points, light settings) to 17 s (480 k-points) on 16 vCPUs (AMD EPYC), summing to 45 s.", "r²SCAN relaxation, 3 runs (5 atoms, 400 k-points, spin-polarised): from 19 s (5 steps) to 43 s (7 steps) on 4 vCPUs, summing to 95 s.", "r²SCAN relaxation (10 atoms, 200 k-points, spin-polarised, 5 steps): 15 s on 16 vCPUs (AMD EPYC).", "r²SCAN single point with band energies (10 atoms, 480 k-points, bands at 207 k-points, spin-polarised): 30 s on 16 vCPUs (AMD EPYC).", "Together these used 51 vCPU-minutes."]}}